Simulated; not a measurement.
{"formula": "Zr2CoNi", "space_group": "Amm2", "property": "magnetic ground state among collinear orders", "method": {"name": "r²SCAN", "program": "dft", "known_error": "On metals of V to Ni other than oxides and halides in our tests, it told rightly whether a magnet has a net moment or is an antiferromagnet in 82 of 96, made strong magnets' net moments 14% too large on average, and gave moments to 13 of 22 that have no magnetic order. Its competing phases and elements may have used any of our builds. Put on one zero, their energies agreed within 0.13 meV per atom in nine of ten, but about one magnetic run in fifty ended in another state."}, "notes": ["The moments are spins alone, and a site's is that within a sphere whose radius is about 0.4 of its atom's shortest bond.", "A label such as Zr2 counts that element's sites, in the structure's order.", "r²SCAN puts the magnetic metals Cr, Fe and Co too low in energy beside many of their compounds, so one that has been made can seem unstable, most of all where that element is among its competing phases.", "Plain r²SCAN's moments in the antiferromagnetic metals that we tested were about right where the measured ones are large, but 1 to 2 μB too high where those are about 2 μB or less. Plain r²SCAN also gives moments, small or large, to many metals that have no magnetic order."], "caution": "Some of these results are doubtful; see the notes after them.", "values": {"magnetic_order": "antiferromagnetic", "kind_of_order_is_decided_in_this_method": true, "net_moment_μB_per_formula_unit": 0.0, "site_moments_μB": {"Zr2": [0.15, -0.15, 0.0], "Co": [0.89, -0.89], "Ni": [0.03, -0.03, 0.0]}, "list_of_orders": [{"order": "the ground state's order (spins opposed in none of the Co–Co pairs at 3.23 Å, half at 4.10 Å and 3/4 at 5.21 Å)", "energy_meV_per_magnetic_atom": -8.9}, {"order": "spins opposed in none of the Co–Co pairs at 3.23 Å, all at 4.10 Å and all at 5.21 Å", "energy_meV_per_magnetic_atom": -6.0}, {"order": "spins opposed in none of the Co–Co pairs at 3.23 Å, none at 4.10 Å and half at 5.21 Å", "energy_meV_per_magnetic_atom": -3.0}, {"order": "parallel spins on Co", "energy_meV_per_magnetic_atom": 0}, {"order": "spins opposed in all of the Co–Co pairs at 3.23 Å, none at 4.10 Å and 3/4 at 5.21 Å (0.6 μB on Co)", "energy_meV_per_magnetic_atom": 36}]}, "structure": {"cell": {"a": 4.122, "b": 3.226, "c": 9.861}, "sites": [["Zr", "2a", 0, 0, 0], ["Zr", "2b", 0.5, 0, 0.2784], ["Co", "2a", 0, 0, 0.7252], ["Ni", "2b", 0.5, 0, 0.5559]], "relaxed_in": "r²SCAN", "starting_structure": "a calculated one from the Materials Project"}, "ground_state": {"method": "r²SCAN", "program": "dft", "energy_above_hull_meV_per_atom": 47}, "notes_on_the_results": {"notes": ["By their coarse meshes of k-points, the list's energies can be several meV off.", "Spins are parallel out to 3.23 Å, and opposed in half of the Co–Co pairs at 4.12 Å and in all at 5.19 Å.", "This is the lowest state found from 11 collinear starts. The list's distances and energies, per Co, are from rougher runs with fewer k-points, on the structure relaxed from parallel spins. With the two compared states relaxed and with the full k-points, this state lies 9.3 meV per Co below the state whose large Co spins are parallel. The list leaves out further states, from +0.2 up."]}}